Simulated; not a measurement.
{"material": "amorphous Si₃₆Ge₂₈Se₃₆", "nominal_atomic_percent": {"Ge": 28.0, "Se": 36.0, "Si": 36.0}, "how_its_cells_were_made": "A learned potential (a NEP) cooled 6 melts of about 100 atoms (starting temperature 1200 K) at 0.7 K/ps, under 0.3 GPa, and another, PET-MAD, annealed them. VASP, in r²SCAN+rVV10 without spin, then relaxed each glass's atoms and volume at 0 K. The melts were cooled under a load, which was chosen to bring six trial glasses near their measured densities. So fast a quench leaves more disorder than a real glass has, and the composition may really crystallise or unmix.", "cell": "Number 6 of 6. One cell's values scatter about the glass's.", "atoms_in_the_cell": {"Ge": 28, "Se": 36, "Si": 36}, "structure": {"method": "A learned potential's quench, last relaxed in r²SCAN+rVV10 by our DFT code.", "cubic_cell_side_angstrom": 13.519, "positions_angstrom": {"Ge": [[6.05, 5.61, 13.09], [9.48, 3.97, 3.81], [6.87, 7.18, 5.57], [7.16, 2.98, 6.97], [7.65, 6.98, 7.96], [11.74, 5.14, 0.44], [0.64, 7.65, 12.34], [7.51, 4.75, 5.07], [10.06, 6.96, 7.75], [0.3, 8.02, 2.82], [3.62, 12.21, 13.02], [12.94, 3.04, 10.58], [1.14, 1.77, 11.83], [9.55, 5.27, 1.69], [10.66, 11.12, 10.03], [12.77, 6.9, 10.53], [1.45, 12.52, 0.74], [7.41, 2.28, 11.33], [11.12, 4.75, 7.32], [10.16, 9.11, 6.43], [9.08, 1.12, 1.18], [6.11, 4.35, 10.91], [6.51, 4.89, 8.55], [10.97, 8.18, 9.65], [11.57, 4.65, 4.83], [13.3, 1.26, 4.5], [9.28, 9.27, 11.16], [8.62, 8.57, 4.4]], "Se": [[7.43, 0.58, 4.48], [0.76, 11.33, 5.58], [9.13, 12.37, 8.69], [5.5, 11.07, 0.53], [3.69, 3.96, 10.99], [1.74, 0.98, 2.14], [1.75, 4.51, 3.39], [7.79, 10.38, 3.04], [11.14, 1.37, 7.0], [12.09, 9.99, 8.39], [4.07, 2.45, 5.34], [7.12, 7.75, 13.41], [5.2, 1.73, 0.69], [3.37, 8.71, 8.44], [10.47, 11.85, 4.97], [10.38, 8.73, 0.84], [2.0, 10.48, 2.01], [4.33, 8.94, 11.5], [11.72, 7.02, 4.05], [4.49, 13.15, 7.78], [6.78, 11.1, 6.34], [0.83, 0.24, 8.32], [6.56, 0.08, 10.93], [9.59, 4.79, 10.92], [6.03, 4.44, 3.07], [4.15, 12.59, 3.97], [4.1, 6.08, 5.9], [2.34, 11.75, 10.96], [13.4, 9.86, 12.76], [8.92, 12.4, 0.34], [12.34, 11.81, 1.88], [3.83, 7.7, 1.54], [7.4, 9.11, 9.31], [3.68, 9.13, 4.78], [0.51, 7.32, 6.6], [0.99, 3.44, 6.6]], "Si": [[11.86, 12.7, 11.38], [2.97, 1.09, 8.67], [3.71, 5.95, 0.04], [1.14, 2.62, 0.52], [1.23, 0.02, 6.06], [3.13, 3.08, 7.37], [0.67, 6.27, 8.72], [5.15, 8.88, 0.09], [8.16, 11.91, 4.68], [11.82, 4.95, 11.55], [12.48, 9.5, 1.33], [2.52, 10.99, 4.17], [0.2, 6.48, 0.86], [4.8, 0.57, 12.26], [3.56, 0.29, 5.8], [11.16, 1.53, 0.14], [11.2, 1.49, 11.23], [3.29, 1.71, 10.9], [0.62, 12.94, 11.93], [7.35, 4.47, 1.18], [13.26, 4.17, 8.4], [10.97, 0.57, 4.84], [1.88, 4.79, 1.06], [9.45, 2.61, 10.1], [4.18, 5.12, 8.04], [9.3, 1.57, 3.54], [12.5, 3.05, 1.25], [2.74, 7.88, 6.44], [11.17, 12.7, 0.11], [9.51, 2.97, 7.7], [9.84, 7.42, 2.66], [2.91, 7.17, 11.67], [13.2, 3.44, 3.5], [7.36, 2.37, 0.22], [8.49, 10.42, 7.69], [2.9, 6.62, 9.35]]}}, "density": {"method": "The volume that VASP's r²SCAN+rVV10 gave after the learned potential's quench.", "known_error": "It was about 4% under the measured density in 32 chalcogenide glasses and films.", "g_per_cm3": 3.96}, "thermal_conductivity": {"method": "Calculated by the harmonic theory of Allen and Feldman, in r²SCAN+rVV10 without spin, by our plane-wave PAW DFT code. That relaxed the cell's atoms again at its volume, to 0.003 eV/Å, and found its force constants by perturbation theory, at 300 eV and Γ. They were interpolated to 4×4×4 wavevectors, with the long-ranged forces of the Born charges. A mode's diffusivity sums its couplings to the others by the heat flux, and we gave that sum's delta function a Gaussian's standard deviation of 0.6 meV, which is four spacings of the lower half of the modes. The modes have Bose–Einstein statistics, and the structure is frozen at every temperature. Anharmonicity, the long free paths of sound waves, any electrons' heat and a film's interfaces are left out.", "known_error": "It usually reads low, and it failed its check on changes. For about 35 chalcogenide glasses and films at room temperature, it gave a median of about 0.75 of the measured value, and 0.6 to 1.15 for eight in ten. Most bulk selenides read about 0.7, as did Ge₂Sb₂Te₅, the best-measured film, while one laboratory's films and two Te-rich glasses mostly read high. It followed the changes among bulk Ge–Ga–Se glasses, but among like tellurides it did worse than assuming none. Other temperatures are unchecked, and many such glasses soften or crystallise below 600 K.", "at_300_k_w_per_m_k": 0.231, "along_x_y_and_z_at_300_k_w_per_m_k": [0.205, 0.254, 0.234], "by_temperature_w_per_m_k": {"100 K": 0.19, "150 K": 0.212, "200 K": 0.222, "250 K": 0.227, "300 K": 0.231, "400 K": 0.234, "500 K": 0.236, "600 K": 0.237}}, "dielectric_response": {"method": "Perturbation theory in r²SCAN+rVV10 by our DFT code, on one shifted k-point, with the ions' part from the harmonic modes at Γ. One soft mode can dominate that part in a cell.", "known_error": "These weren't checked against measurements, and defect levels in a quenched cell's gap can inflate them. In 99 chalcogenide cells the electronic constant was a median 6% above that of a method in VASP, and the static one 9%. In this cell, the program warned that the k-points may be too few for this response.", "electronic_dielectric_constant": 10.6, "static_dielectric_constant": 16.3, "mean_born_charges_e": {"Ge": 0.63, "Se": -1.6, "Si": 1.11}}, "run_times": ["r²SCAN+rVV10 relaxation, perturbation theory with a field and Allen–Feldman sums in our DFT code (100 atoms): 747 s on 16 vCPUs (AMD EPYC)."]}